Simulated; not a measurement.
{"formula": "BaSrYNbO6", "space_group": "P-1", "property": "effective masses", "method": {"name": "r²SCAN without spin–orbit coupling or phonons, as the bare bands' conductivity masses, averaged over each edge's carriers at 300 K", "program": "The DFT code and BoltzTraP2 26.3.1", "known_error": "We have no test on bands as narrow as its holes', whose masses depend strongly on the functional, and whose real carriers often hop as small polarons, while in our tests the electrons' masses of 12 semiconductors were 8% off HSE06's."}, "notes": ["A carrier's mass is the harmonic mean over directions.", "The distance to the next band is the least at one k-point, among the states within 0.1 eV of the edge.", "Coordinates of k are in the reciprocal axes of the conventional cell.", "The remaining notes are on the crystal's structure and ground state.", "In a wide-gap oxide of Ti, V, Nb, Ta, Mo or W, the gap in r²SCAN is typically 0 to 15% below the measured edge of absorption, by our tests."], "structure": {"cell": {"a": 5.917, "b": 5.917, "c": 8.355, "alpha": 89.8, "beta": 89.9, "gamma": 89.63}, "sites": [["Ba", "2i", 0.0051, 0.5111, 0.2501], ["Sr", "2i", 0.5017, 0.0177, 0.2496], ["Y", "1a", 0, 0, 0], ["Y", "1h", 0.5, 0.5, 0.5], ["Nb", "1b", 0, 0, 0.5], ["Nb", "1e", 0.5, 0.5, 0], ["O", "2i", 0.0631, 0.9779, 0.7351], ["O", "2i", 0.2118, 0.2596, 0.4852], ["O", "2i", 0.2386, 0.2904, 0.0116], ["O", "2i", 0.2621, 0.7925, 0.4565], ["O", "2i", 0.2964, 0.7661, 0.0425], ["O", "2i", 0.4539, 0.5432, 0.7648]], "relaxed_in": "r²SCAN", "starting_structure": "a calculated one from the Alexandria database"}, "values": {"electron_mass_mₑ": 0.95, "electron_masses_by_direction_mₑ": {"at 3° from [110]": 0.62, "at 2° from c": 0.79, "along [1−10]": 3.7}, "electron_density_of_states_mass_mₑ": 2.1, "effective_density_of_conduction_states_at_300_K_per_cm3": 7.7e+19, "conduction_bottom_at": "Γ", "distance_to_the_next_conduction_band_eV": 0.01, "hole_mass_mₑ": 4.5, "hole_masses_by_direction_mₑ": {"at 8° from [110]": 3.2, "at 8° from c": 4.1, "at 3° from [1−10]": 8.8}, "hole_density_of_states_mass_mₑ": 11, "effective_density_of_valence_states_at_300_K_per_cm3": 8.7e+20, "valence_top_at": "near k = (0.34, −0.32, 0.01)", "distance_to_the_next_valence_band_eV": 0.0}, "ground_state": {"method": "r²SCAN", "program": "dft", "energy_above_hull_meV_per_atom": 13, "magnetic_order": "none"}, "run_times": {"this_property": ["r²SCAN single point with band energies, 5 runs (20 atoms, 36 k-points): from 19 s (bands at 282 k-points) to 39 s (bands at 320 k-points) on 16 vCPUs (AMD EPYC), summing to 2.1 min.", "r²SCAN single point with band energies (20 atoms, 36 k-points, bands at 1 k-point): 16 s on 4 vCPUs (AMD EPYC).", "BoltzTraP2, band interpolation and Boltzmann transport (20 atoms, 14 bands, 626 irreducible k-points): 13 s on 4 vCPUs (AMD EPYC).", "Together these used 36 vCPU-minutes."]}}